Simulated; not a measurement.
{"step": "HCHO* → CH2* + O*", "covered_by": "(Cp)*, 4 in the cell, or 2.3 a nm²", "abbreviations": {"Cp": "cyclopentadienyl, C5H5"}, "face": "Mo(110)", "about": "Part of a network of reactions for the thermal atomic layer deposition of Mo on itself. The slab was cut from the crystal at rev-vdW-DF2's lattice (a = 3.149 Å), and is 6.7 Å thick, with its lowest 50% of atoms held. In rev-vdW-DF2's tests of this slab with Cl, CO and an adatom, a finer k-mesh than the energies' moved an energy of adsorption by up to 0.03 eV (1.5%), a wider cell (where the site was the same) by 0.02 eV (0.8%), and more held layers by 0.02 eV (0.9%), where the percentages are of those energies' mean size. ", "method": "Plane-wave PAW DFT in our DFT code. rev-vdW-DF2 made the structures and vibrations, from starts that learned potentials proposed, and r²SCAN+rVV10, optB88-vdW and RPBE are single points on those structures. optB88-vdW is close kin to rev-vdW-DF2, so their agreement shows little. RPBE has no dispersion, so it binds large fragments too weakly, to the slab and to each other. A star marks what is adsorbed. Energies are electronic, with no zero-point energy unless they say so. PET-MAD ran with D3 dispersion. The slab is Mo100, with its lowest 50 atoms held, in a cell of 1.75 nm² by 22.5 Å, with a dipole correction. Its k-mesh is 2×2 shifted for structures and 3×3 for energies, which are extrapolated from a Gaussian smearing of 0.2 eV. Each energy had a search for lower electronic states. rev-vdW-DF2's also tested for a magnet, and the other methods have spin only where it found one. In a bond or a structure the slab's atoms are marked (s) and the layer's (l), and z is from the slab's highest atom under the layer alone. Atoms count as bonded within 1.22 times the sum of their covalent radii plus 0.1 Å, and hollows of different stacking aren't told apart. Wavenumbers are with the slab held still, so by the reduced mass the stretch of a bond to one of its atoms is too low, by up to about half where that atom is much the lighter. The layer is held still too, so the stretch of a heavy atom's bond to one of its light atoms can be several times too low. The layer's copies are spectators, and whatever the equation names is added to them. Every structure has that same count, which stay whole on the slab but are arranged anew, and its energy is taken against the layer alone, as its own search arranged it, which needn't be the lowest way. What is added can squeeze the spectators into the rest of a small cell, which can cost more than on a wide face at this coverage. Only a metal atom that is added, bare or in a complex, may bond to spectators, and not if one of its ligands is their like. Any other bond to one counts as another species, and so as another step. Whether such a layer would form, or last at a process's temperature, isn't tested here. Each reactant and product is at its lowest found, in a cell of its own with the whole layer.", "the_layer_alone_in_rev-vdW-DF2": {"copies_by_their_bonds": {"C to 1 Mo; C to 2 Mo (×4)": 4}}, "search": "The learned potential PET-MAD began 18 scans and 40 guesses with the bonds half made, tried tops in 64 further arrangements of the spectators, and refined the lowest. DFT tried 3 of its lowest paths, and a lower one may exist. Moves between sites, of the spectators too, are taken to be faster than the step.", "known_errors": ["Against 15 barriers of small molecules on Ru, Rh, Ir and NiAl, derived from measurements (three are those of functionals that match molecular beams, one of them RPBE), the mean absolute error was 0.41 eV (46% of the mean size) in rev-vdW-DF2, 0.50 (55%) in r²SCAN+rVV10, 0.35 (39%) in optB88-vdW and 0.16 (18%) in RPBE. On average rev-vdW-DF2 put the 7 from the gas 0.56 eV (77%) too low, the 5 splittings on the surface 0.29 eV (31%) too low and the 3 recombinations 0.28 eV (22%) too high. In rev-vdW-DF2, 29 differences between them of over 0.2 eV (0.87 on average) were 58% off, and 86% had the right sign. So rev-vdW-DF2 missed our pass mark (0.2 eV and 25%, with differences under 50% off and 85% right in sign). RPBE met it. Trends between faces are barely tested. No measured case had a halogen, a precursor or a large ligand, or was on Mo or a silicide.", "That check is of clean faces. Among spectators only two values were checked, water's binding among O on Ru and CO's barrier to burning among O on Rh (with 0.44 of a layer, against the measured 0.5), and the mean absolute error was 0.18 eV (20% of the mean size) in rev-vdW-DF2, 0.33 (37%) in r²SCAN+rVV10, 0.18 (21%) in optB88-vdW and 0.27 (30%) in RPBE. These are too few for a pass.", "A lower arrangement may exist. A fragment that is no step's reactant has seldom had such a start.", "Of 161 random states and tops on covered faces, a search twice as long from another seed found one lower by over 0.1 eV for 29 (18%), by 1.12 eV at most, and only a higher one for 25. It found one for 1 of the 2 that had none.", "In 14 random cases with no spin in the narrower cells, VASP's r²SCAN+rVV10 gave the saddles' heights over their two ends within 0.008 eV of this program's on average (1.0% of their mean size), and 0.04 eV at worst."], "outcome": "The top is a saddle that was converged on DFT's forces, with a negative curvature along its mode. DFT relaxations from its two sides gave the structures before and after it. Those could stop at 0.05 eV/Å, so either may be a shelf and no true minimum.", "top_above_the_reactants_eV": {"covered": {"rev-vdW-DF2": 0.44, "r²SCAN+rVV10": 0.54, "optB88-vdW": 0.43, "RPBE": 0.5, "range": "0.11 eV, 23% of their mean size (0.11 eV without RPBE)"}, "clean": {"rev-vdW-DF2": 0.41, "r²SCAN+rVV10": 0.47, "optB88-vdW": 0.39, "RPBE": 0.42}}, "top_above_the_free_molecule_eV": {"covered": {"rev-vdW-DF2": -1.92, "r²SCAN+rVV10": -2.12, "optB88-vdW": -1.89, "RPBE": -0.83, "range": "1.29 eV, 76% of their mean size (0.23 eV without RPBE)", "signs": "agree"}, "clean": {"rev-vdW-DF2": -1.98, "r²SCAN+rVV10": -2.21, "optB88-vdW": -1.94, "RPBE": -1.14}}, "top_above_the_products_eV": {"covered": {"rev-vdW-DF2": 2.06, "r²SCAN+rVV10": 2.28, "optB88-vdW": 2.11, "RPBE": 1.94, "range": "0.34 eV, 16% of their mean size (0.22 eV without RPBE)"}, "clean": {"rev-vdW-DF2": 1.94, "r²SCAN+rVV10": 2.12, "optB88-vdW": 1.93, "RPBE": 1.92}}, "reaction_energy_eV": {"covered": {"rev-vdW-DF2": -1.62, "r²SCAN+rVV10": -1.74, "optB88-vdW": -1.68, "RPBE": -1.44, "range": "0.30 eV, 19% of their mean size (0.12 eV without RPBE)", "signs": "agree"}, "clean": {"rev-vdW-DF2": -1.52, "r²SCAN+rVV10": -1.65, "optB88-vdW": -1.54, "RPBE": -1.5}}, "rise_of_the_top_from_the_clean_face_eV": {"rev-vdW-DF2": 0.07, "r²SCAN+rVV10": 0.1, "optB88-vdW": 0.05, "RPBE": 0.32, "range": "0.27 eV, 200% of their mean size (0.05 eV without RPBE)", "signs": "agree"}, "rates": {"about": "By transition-state theory, at kT/h over the highest in free energy of the top and the two sides, with no tunnelling, diffusion or count of equivalent paths. Where two fragments meet, a constant is per site, and is to be multiplied by both coverages. The adsorbate's atoms vibrate harmonically on a rigid slab, with imaginary modes and those under 50 cm⁻¹ raised to that, which understates the entropy of what is loosely bound. They leave out the layer's own vibrations and the entropy of its arrangements.", "°C": [200, 300, 400], "forward": {"rev-vdW-DF2_zero_point_change_to_the_top_eV": -0.06, "rev-vdW-DF2_prefactor_over_the_top_at_300_°C_per_s": "9.3e+12", "log10_rate_constant_per_s": {"rev-vdW-DF2": [8.9, 9.7, 10.2], "r²SCAN+rVV10": [7.8, 8.7, 9.4], "optB88-vdW": [9.0, 9.8, 10.3], "RPBE": [8.2, 9.1, 9.7], "range": [1.2, 1.1, 0.9], "range_without_RPBE": [1.2, 1.1, 0.9]}}, "backward": {"rev-vdW-DF2_zero_point_change_to_the_top_eV": 0.02, "rev-vdW-DF2_prefactor_over_the_top_at_300_°C_per_s": "6.1e+12", "log10_rate_constant_per_s": {"rev-vdW-DF2": [-9.4, -5.5, -2.8], "r²SCAN+rVV10": [-11.8, -7.5, -4.5], "optB88-vdW": [-9.9, -5.9, -3.1], "RPBE": [-8.1, -4.5, -1.9], "range": [3.7, 3.0, 2.6], "range_without_RPBE": [2.4, 2.0, 1.7]}}, "from_the_gas": {"about": "Of an ideal gas that is trapped at every collision, and then either leaves or takes this step, on 15 sites a nm². It assumes a free way to where the path begins, which may be a ready hole in the layer, so the real chance may be orders of magnitude lower.", "collisions_per_site_and_s_at_10_Pa": [15000.0, 13000.0, 12000.0], "log10_chance_per_collision_if_the_way_in_is_free": {"rev-vdW-DF2": [0.0, 0.0, 0.0], "r²SCAN+rVV10": [0.0, 0.0, 0.0], "optB88-vdW": [0.0, 0.0, 0.0], "RPBE": [0.0, 0.0, 0.0], "range": [0.0, 0.0, 0.0], "range_without_RPBE": [0.0, 0.0, 0.0]}}}, "in_rev-vdW-DF2": {"apart": {"HCHO*": "C to 3 Mo; H to 1 Mo; O to 2 Mo", "CH2*": "C to 3 Mo; H to 1 Mo", "O*": "O to 3 Mo"}, "along_the_path": {"before": {"eV_against_the_top_on_the_structures_mesh": -0.45, "parting_C1–O4_Å": 1.43, "bonded": "C to 3 Mo; H to 1 Mo; O to 2 Mo"}, "top": {"eV_against_the_top_on_the_structures_mesh": 0.0, "parting_C1–O4_Å": 1.89, "bonded": "C to 3 Mo; H to 1 Mo; O to 2 Mo"}, "after": {"eV_against_the_top_on_the_structures_mesh": -1.83, "parting_C1–O4_Å": 2.89, "bonded": "C to 3 Mo; H to 1 Mo; O to 3 Mo"}}, "at_the_top": {"bonds_to_the_slab_Å": {"C1–Mo(s)": [2.2, 2.29, 2.53], "H2–Mo(s)": [2.04], "O4–Mo(s)": [1.99, 2.14]}, "own_bonds_Å": {"C1–H2": 1.15, "C1–H3": 1.1}, "bader_charge_e": -1.31, "bader_charges_e": {"C1": -0.42, "H2": -0.01, "H3": 0.06, "O4": -0.94}, "work_function_eV": {"the_layer_alone": 3.47, "with_it": 3.56}, "wavenumbers_cm-1": "509i 176 271 303 438 505 586 750 900 1415 2449 2993", "to_the_nearest_spectators_Å": ["H3–H(l) 2.35", "H2–H(l) 2.70", "O4–C(l) 3.03"], "structure_Å": "C1 0.00 0.00 1.55; H2 0.02 1.11 1.84; H3 0.10 -0.51 2.52; O4 -1.89 0.03 1.56; Mo(s) -1.61 -1.07 -0.08; Mo(s) 1.09 -1.06 -0.05; Mo(s) 0.21 1.51 -0.15; Mo(s) -2.64 1.47 0.17; H(l) -0.10 -2.84 2.66; H(l) 1.42 3.26 2.68; C(l) -4.40 1.68 1.94"}}, "notes": ["Some of the clean face's values are from a cell of another width."], "doubts": ["The barrier to getting through the layer from the gas has no estimate here, and may be what limits this step."], "run_times": ["a search for a fragment's layers with the learned potential PET-MAD (190 atoms): 2,971 s on 16 vCPUs (AMD EPYC).", "anneals by molecular dynamics, and relaxations with a learned potential, and not DFT (140 atoms): 164 s on one shared H100.", "relaxations with a learned potential, and not DFT (140 atoms): 1 s on one shared H100.", "rev-vdW-DF2 relaxation of a slab in our DFT code, 4 runs (140 atoms): 162 to 389 s each on 16 vCPUs (AMD EPYC).", "rev-vdW-DF2 single point on a slab in our DFT code, with a search for lower electronic states, 4 runs (140 to 144 atoms): 57 to 1,522 s each on 16 vCPUs (AMD EPYC, Intel Xeon).", "a search for a fragment's poses with the learned potential PET-MAD (104 atoms): 108 s on 16 vCPUs (AMD EPYC).", "a search for a step's saddles with the learned potential PET-MAD, 2 runs (104 to 144 atoms): 1,813 to 2,443 s each on 16 vCPUs (AMD EPYC, Intel Xeon).", "a search for a fragment's poses among spectators with the learned potential PET-MAD (144 atoms): 670 s on 16 vCPUs (Intel Xeon).", "rev-vdW-DF2 search for a saddle and its ends in our DFT code, with the learned potential PET-MAD choosing the steps (144 atoms): 5,684 s on 16 vCPUs (Intel Xeon).", "r²SCAN+rVV10 single point on a slab in our DFT code, with a search for lower electronic states, 2 runs (140 to 144 atoms): 674 to 697 s each on 16 vCPUs (Intel Xeon).", "optB88-vdW single point on a slab in our DFT code, with a search for lower electronic states, 2 runs (140 to 144 atoms): 124 to 139 s each on 16 vCPUs (AMD EPYC).", "RPBE single point on a slab in our DFT code, with a search for lower electronic states, 2 runs (140 to 144 atoms): 84 to 93 s each on 16 vCPUs (AMD EPYC).", "rev-vdW-DF2 force constants of an adsorbate by finite differences in our DFT code (144 atoms): 827 s on 16 vCPUs (AMD EPYC)."]}